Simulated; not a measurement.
{"formula": "Ti2Au6Al", "space_group": "P4_2/mnm", "property": "electric field gradients and quadrupole couplings", "method": {"name": "r²SCAN", "program": "dft", "known_error": "These runs use's own PAW data, which differ from the ground state's."}, "notes": ["The gradients are for atoms at rest. Vzz is the tensor's principal value of largest size. A coupling is the size of eQVzz/h, for the isotope's tabulated quadrupole moment Q (Stone, IAEA, INDC(NDS)-0833, 2021). A site's number counts its element's sites in the structure's order.", "Spin–orbit coupling is left out, which can move the gradients at and beside Au. In our tests it moved some heavy elements' by next to nothing, and Bi's in Bi₂Se₃ by over half."], "caution": "Some of these results are doubtful; see the notes after them.", "structure": {"cell": {"a": 8.278, "c": 4.401}, "sites": [["Ti", "4f", 0.2971, 0.2971, 0], ["Au", "4g", 0.373, 0.627, 0], ["Au", "8i", 0.0306, 0.6771, 0], ["Al", "2a", 0, 0, 0]], "relaxed_in": "r²SCAN", "starting_structure": "a calculated one from the Alexandria database"}, "values": {"sites": {"Ti": {"Vzz_1e21_V_per_m2": -1.23, "asymmetry": 0.34, "isotope": "49Ti", "quadrupole_coupling_size_MHz": 7.37, "highest_NQR_line_MHz": 1.56}, "Au1": {"Vzz_1e21_V_per_m2": 10.2, "asymmetry": 0.77, "Vzz_axis": "at right angles to c", "isotope": "197Au", "quadrupole_coupling_size_MHz": 135, "highest_NQR_line_MHz": 73.9}, "Au2": {"Vzz_1e21_V_per_m2": -4.49, "asymmetry": 0.94, "Vzz_axis": "at right angles to c", "isotope": "197Au", "quadrupole_coupling_size_MHz": 59.3, "highest_NQR_line_MHz": 33.7}, "Al": {"Vzz_1e21_V_per_m2": -0.88, "asymmetry": 0.38, "isotope": "27Al", "quadrupole_coupling_size_MHz": 3.11, "highest_NQR_line_MHz": 0.909}}}, "ground_state": {"method": "r²SCAN", "program": "dft", "energy_above_hull_meV_per_atom": 59, "magnetic_order": "none"}, "notes_on_the_results": {"notes": ["By Löwdin's projections in the DFT code, Au1's d orbitals hold 9.64 electrons, and dxy + dx²−y² − (dxz + dyz)/2 − dz² is −0.01, with z along the axis of Vzz; Au2's d orbitals hold 9.64 electrons, and dxy + dx²−y² − (dxz + dyz)/2 − dz² is −0.02, with z along the axis of Vzz. These counts move charge from anions to cations, so they compare only between sites with like neighbours, and to about 0.03 electron. A positive imbalance makes Vzz more positive, but uneven p orbitals, which aren't counted, often outweigh it.", "The gradient at Au1 and Au2 is less sure than the known error says. Those of linear gold(I) were 11 to 38% too small, and those of square-planar gold(III) up to 1.9 mm/s off, most of all where the measured one is near zero.", "At Ti and Al, a coarser mesh of k-points may change the gradient by up to a quarter, or by 0.04 × 10²¹ V/m² where it is small.", "Where the asymmetry is near 1, Vzz's sign and axis say little."]}, "run_times": {"this_property": ["r²SCAN single point with electric field gradients (18 atoms, 648 k-points): 2.1 min on 4 vCPUs (Intel Xeon).", "r²SCAN single point with electric field gradients on a coarser k-mesh as a check (18 atoms, 300 k-points): 1.7 min on 4 vCPUs (Intel Xeon).", "r²SCAN single point (18 atoms, 300 k-points): 72 s on 4 vCPUs (Intel Xeon).", "Together these used 20 vCPU-minutes."]}}